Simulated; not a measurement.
{"formula": "TlY(SeO4)2", "space_group": "C2/m", "property": "Bader charges", "method": {"name": "r²SCAN, with Bader's analysis of the density", "program": "our DFT code", "known_error": "In our tests on over 100 crystals, our DFT code's and VASP's mean charges of an element differed by 0.01 e in the median, and by about 0.3 e at most, in perchlorates, where our DFT code's match a calculation with all the electrons."}, "notes": ["Sites are numbered by element in the order of the structure's list, and are given only where an element's atoms differ by 0.05 e or more.", "A Bader charge is not an oxidation state: in a salt it's usually smaller, and in an alloy it also counts how the atoms share the space.", "Our own script averages the atoms' charges, and gives any maximum of the density on a bond between two like atoms of a non-metal or metalloid to those atoms.", "The values leave out spin–orbit coupling.", "The remaining notes are on the crystal's structure and ground state.", "The gap in r²SCAN is typically 20 to 30% too narrow, by our tests."], "values": {"mean_charges_e": {"Tl": 0.88, "Y": 2.37, "Se": 3.02, "O": -1.16}, "charges_of_unlike_sites_e": {"O1": -1.19, "O2": -1.08, "O3": -1.19}, "mean_basin_volumes_Å3": {"Tl": 31.8, "Y": 12.7, "Se": 8.5, "O": 18.1}}, "structure": {"cell": {"a": 9.006, "b": 5.752, "c": 8.436, "beta": 93.39}, "sites": [["Tl", "2a", 0, 0, 0], ["Y", "2c", 0, 0, 0.5], ["Se", "4i", 0.3702, 0, 0.7185], ["O", "4i", 0.2402, 0, 0.5728], ["O", "4i", 0.3078, 0, 0.894], ["O", "8j", 0.0254, 0.2676, 0.307]], "relaxed_in": "r²SCAN", "starting_structure": "a calculated one from the Alexandria database"}, "ground_state": {"method": "r²SCAN", "program": "our DFT code", "energy_above_hull_meV_per_atom": 0, "magnetic_order": "none"}, "notes_on_the_results": {"notes": ["The basins leave out 5% of the cell, where the density is under 0.001 electrons per bohr³."]}, "run_times": {"this_property": ["Our DFT code, r²SCAN single point with Bader charges (12 atoms, 192 k-points): 19 s on 4 vCPUs (Intel Xeon)."]}}